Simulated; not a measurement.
{"formula": "Ga2S3", "space_group": "P6_1", "property": "point defect", "of": {"defect": "interstitial S"}, "method": {"name": "HSE06 supercell at one k-point, with the atoms held where r²SCAN left them after a search in PBEsol, and corrected for its size", "program": "VASP 6.6.1, with our DFT code for the band gap and the permittivities, and pydefect 0.10.1 for the correction", "known_error": "This sort of defect wasn't checked systematically, but donors' levels deeper than 0.1 eV were 0.3 eV from measured ones on average, and anion vacancies' 0.5 eV."}, "notes": ["Charges from +2 to −2 were calculated, in a supercell of 90 atoms whose images lie 11.2 Å apart. There, at one mean-value k-point, away from Γ, VASP relaxed 19 defect structures with PBEsol, and then, with r²SCAN, the best at each charge that the defect held. A relaxation stops, often at its first step in the second functional, once it is predicted to gain under 4 meV more in the first or 8 meV in the second, and that gain is counted. One that runs out of steps may have up to 50 meV left. The size correction (after Kumagai and Oba) uses a static permittivity of 8.5 to 10.9 by axis.", "VASP then ran HSE06 on six of the defect's structures and on the perfect cell, with the atoms held. Those are the states that were stable in r²SCAN or might become so, and the hybrid hasn't tested any other charge. The valence-band top is the perfect cell's highest level, moved by r²SCAN's step from its k-point to the true top, and the gap of 2.9 eV is HSE06's by our DFT code.", "Each charge's spin was chosen at a k-point that splits degenerate levels, and in PBEsol unless another came close there, so a higher one may be the true one. Only its likeliest places were calculated, so a lower one may have been missed. Only the nearest neighbours are listed, so longer bonds may be left out.", "The remaining notes are on the crystal's structure and ground state.", "The gap in r²SCAN is typically 20 to 30% too narrow, by our tests."], "caution": "Some of these results are doubtful; see the notes after them.", "values": {"host_band_gap_eV": 2.93, "stable_charges": [2, 1, 0, -2], "transition_levels": [{"charges": "+2/+1", "above_valence_band_eV": 0.6, "below_conduction_band_eV": 2.33}, {"charges": "+1/0", "above_valence_band_eV": 0.66, "below_conduction_band_eV": 2.27}, {"charges": "0/-2", "above_valence_band_eV": 2.06, "below_conduction_band_eV": 0.87}]}, "structure": {"cell": {"a": 6.477, "c": 18.14}, "sites": [["Ga", "6a", 0.0055, 0.3316, 0], ["Ga", "6a", 0.0183, 0.364, 0.6636], ["S", "6a", 0.0014, 0.3457, 0.872], ["S", "6a", 0.0149, 0.3337, 0.5363], ["S", "6a", 0.0138, 0.6744, 0.7113]], "relaxed_in": "r²SCAN", "starting_structure": "a calculated one from the Materials Cloud three-dimensional crystals database, as copied in the data set Massive Atomic Diversity"}, "ground_state": {"method": "r²SCAN", "program": "our DFT code", "energy_above_hull_meV_per_atom": 0, "magnetic_order": "none"}, "notes_on_the_results": {"notes": ["As the Fermi level rises through the gap, the defect's charge goes from +2 to +1, then 0, then −2. (+2/+1) lies 0.60 eV above the valence-band top and 2.33 eV below the conduction-band bottom. (+1/0) lies 0.66 eV above the valence-band top and 2.27 eV below the conduction-band bottom. (0/−2) lies 2.06 eV above the valence-band top and 0.87 eV below the conduction-band bottom. It takes more than one electron at once (negative U), and there the charge −1 lies 0.60 eV higher.", "Counting from the valence-band top, the study from r²SCAN's energies, in the same gap, has (+2/+1) at 0.42 eV; (+1/0) at 0.72 eV; (0/−2) at 2.03 eV.", "At a charge of −2, it has 3 Ga at 2.29 to 2.48 Å, and one S atom has moved 1.6 Å away from it. At a charge of 0, it has 2 S at 2.24 to 2.56 Å and 1 Ga at 2.34 Å. At a charge of +1, with one unpaired electron and 77% of the atoms' spin on three S, it has 1 S at 2.04 Å and 1 Ga at 2.26 Å, and one S atom has moved 0.9 Å away from it. At a charge of +2, it has 2 S at 2.07 to 2.15 Å.", "The charge +1 is stable by only 0.03 eV, which is within this method's error, so it may not be stable at all. HSE06 often makes so wide a gap too narrow, by a few tenths of an eV or, in the widest, by over 2 eV, so levels may lie further from one edge or both than is given, and one just inside the true gap may be missed."]}, "run_times": {"this_property": ["Our DFT code, r²SCAN single point (30 atoms, 32 k-points): 25 s on 4 vCPUs (AMD EPYC).", "Our DFT code, HSE06 single point with band energies (30 atoms, 32 k-points, bands at 2 k-points): 3.2 min on 32 vCPUs (AMD EPYC).", "Our DFT code, r²SCAN single point with band energies (30 atoms, 50 k-points, bands at 4 k-points): 13 s on 16 vCPUs (AMD EPYC).", "Our DFT code, r²SCAN DFPT Γ-point phonons, permittivity and Born charges with their ground state (30 atoms, 50 k-points, further k-points of its own for the field's response): 4.8 min on 16 vCPUs (AMD EPYC).", "pydefect, finite-size charge corrections, 29 runs: 2 to 5 s each on 4 vCPUs, summing to 74 s.", "Its runs, timed or not, include those on the perfect crystal, and the semilocal search for the defect's structures."]}}